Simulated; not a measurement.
{"formula": "C21H14F2OS", "space_group": "P2_1", "property": "refractive index and optical absorption", "method": {"name": "r²SCAN+rVV10 by independent particles, moved to HSE06's gap, without excitons, local fields, phonons or spin–orbit coupling", "program": "dft", "known_error": "In our tests on three crystals of molecules or rare-gas atoms the refractive index was 6 to 9% too high, partly because their relaxed cells are denser than the measured ones."}, "notes": ["Local fields, which are strong in a molecule or a molecular ion, would lower the index most along its bonds, and can halve the birefringence, though they hardly changed a carbonate's.", "The onsets rest on HSE06's gap, which is too narrow in such crystals, and leave out excitons, which lower a real edge and so take back much of that error, or reverse it. In our two tests, that gap lay 0.3 and 0.4 eV above the measured edge of absorption.", "Coordinates of k are in the reciprocal axes of the conventional cell.", "The remaining notes are on the crystal's structure and ground state.", "In a crystal of molecules, the gap in r²SCAN+rVV10 was typically 35 to 45% narrower than by G₀W₀ in our tests."], "values": {"refractive_index_at_long_wavelengths": 1.9, "electronic_permittivity": 3.6, "refractive_index_at_589_nm": 2.0, "refractive_index_at_589_nm_by_polarisation": {"along b": 1.63, "along c": 1.95, "perpendicular to the bc plane": 2.35}, "birefringence_at_long_wavelengths": 0.565, "birefringence_at_589_nm": 0.72, "abbe_number": 11, "onset_of_direct_absorption_at_1_per_μm_eV": 3.45, "onset_above_band_gap_eV": 0.07, "onset_of_direct_absorption_at_10_per_μm_eV": 3.56, "direct_absorption_at_589_nm_per_μm": 0, "efficiency_of_an_ideal_solar_cell_0.5_μm_thick_by_direct_absorption_percent": 1.4}, "structure": {"cell": {"a": 10.772, "b": 7.043, "c": 11.402, "beta": 117.02}, "sites": [["C", "2a", 0.0032, 0, 0.0416], ["C", "2a", 0.0314, 0.1801, 0.2308], ["C", "2a", 0.0332, 0.4904, 0.4841], ["C", "2a", 0.059, 0.6635, 0.3123], ["C", "2a", 0.0572, 0.5869, 0.8861], ["C", "2a", 0.0844, 0.1581, 0.7645], ["C", "2a", 0.1147, 0.5791, 0.4353], ["C", "2a", 0.1101, 0.9892, 0.5926], ["C", "2a", 0.146, 0.0076, 0.083], ["C", "2a", 0.1743, 0.1892, 0.274], ["C", "2a", 0.1712, 0.0734, 0.7177], ["C", "2a", 0.2095, 0.5835, 0.9316], ["C", "2a", 0.2287, 0.1032, 0.1984], ["C", "2a", 0.2632, 0.6025, 0.84], ["C", "2a", 0.302, 0.5644, 0.0652], ["C", "2a", 0.3206, 0.0737, 0.7983], ["C", "2a", 0.4049, 0.6054, 0.8768], ["C", "2a", 0.4322, 0.0597, 0.7709], ["C", "2a", 0.4448, 0.57, 0.1045], ["C", "2a", 0.4821, 0.7333, 0.3969], ["C", "2a", 0.4928, 0.5912, 0.01], ["H", "2a", 0.0116, 0.7509, 0.7117], ["H", "2a", 0.0611, 0.4229, 0.048], ["H", "2a", 0.081, 0.4202, 0.5789], ["H", "2a", 0.1261, 0.7322, 0.2774], ["H", "2a", 0.1301, 0.2222, 0.8612], ["H", "2a", 0.175, 0.9204, 0.5557], ["H", "2a", 0.1931, 0.9411, 0.0273], ["H", "2a", 0.1916, 0.6149, 0.7365], ["H", "2a", 0.2426, 0.2623, 0.3641], ["H", "2a", 0.264, 0.5488, 0.1379], ["H", "2a", 0.3772, 0.7439, 0.3161], ["H", "2a", 0.4442, 0.6193, 0.8052], ["H", "2a", 0.459, 0.3609, 0.599], ["H", "2a", 0.476, 0.7166, 0.4891], ["O", "2a", 0.3653, 0.0924, 0.9317], ["S", "2a", 0.4285, 0.0244, 0.6182], ["F", "2a", 0.2545, 0.5821, 0.511], ["F", "2a", 0.3673, 0.1128, 0.2389]], "relaxed_in": "r²SCAN+rVV10", "starting_structure": "a measured one from the Crystallography Open Database"}, "ground_state": {"method": "r²SCAN+rVV10", "program": "dft", "energy_above_hull_meV_per_atom": 215, "magnetic_order": "none"}, "notes_on_the_results": {"notes": ["Every transition is moved up by 0.67 eV, which makes the least direct gap 3.45 eV, as in HSE06. The band gap in HSE06 is 3.38 eV, and without phonons nothing is absorbed between the two.", "The transition across r²SCAN+rVV10's least direct gap, at a point near k = (0.23, 0, −0.33), is weak: its Kane energy 2|p|²/m is 0.52 eV, as a mean over polarisations. The first transition at that point whose mean Kane energy is 1 eV or more lies 0.20 eV higher.", "Some polarisation reaches 1 per μm at 3.45 eV, and at 3.63 eV all of them do, a spread of 0.18 eV. The first polarisation lies nearly perpendicular to the bc plane and the last along b, 90° apart.", "Up to 10 eV, the mean ε₂, smoothed by 0.1 eV, has peaks of 5.3 at 3.7 eV, 2.9 at 4.7 eV, 4.2 at 6.0 eV and 1.8 at 7.4 eV.", "The remaining notes are on the crystal's structure and ground state.", "Its volume ends 5% smaller than in the measured structure from which it began. The calculation leaves out thermal and zero-point expansion."]}, "run_times": {"this_property": ["HSE06 single point with band energies (78 atoms, 18 k-points, bands at 7 k-points): 63 s on 32 vCPUs (Intel Xeon).", "r²SCAN+rVV10 single point with independent-particle optics (78 atoms, 24 k-points, 12-point k-mesh for the optics, 311 bands, k·p interpolation between the k-points): 64 s on 16 vCPUs (Intel Xeon).", "r²SCAN+rVV10 single point with independent-particle optics (78 atoms, 24 k-points, 1 k-point for the optics, 109 empty bands): 58 s on 16 vCPUs (Intel Xeon).", "Together these used 66 vCPU-minutes."]}}